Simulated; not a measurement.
{"title": "Ligand swap with a co-reactant, on α-cristobalite SiO₂(101) with 4.9 single silanols per nm²: first TaCl₅ binds at O–H and loses Cl as HCl; and in this step GeH₄ swaps H for the grafted group's Cl", "sort": "ligand swap with a co-reactant", "process": "Steps of this sort occur in a co-reactant's half-cycle of atomic layer deposition. These molecules and this surface are one of many combinations that were calculated for comparison, and need not be a working process.", "equation": "O–TaCl₄* + GeH₄ → O–TaHCl₃* + GeH₃Cl", "notation": "A star marks what is bound to the surface. The atoms before a grafted atom count the surface's hydrogens that its ligands have taken, and it may be bonded to more.", "surface": "α-cristobalite SiO₂(101) with 4.9 single silanols per nm², carrying the product of O–H* + TaCl₅ → O–TaCl₄* + HCl. Its Ta atom is bonded to one O and one OH of the face's own", "molecules": ["TaCl₅, tantalum pentachloride", "GeH₄, germane"], "series": [{"series": "on α-cristobalite SiO₂(101) with 4.9 single silanols per nm²: first MCl₅ binds at O–H and loses Cl as HCl; and in this step GeH₄ swaps H for the grafted group's Cl", "what_changes": "the central atom M", "here": "Ta"}, {"series": "on α-cristobalite SiO₂(101) with 4.9 single silanols per nm²: first TaL₅ binds at O–H and loses L as HL; and in this step GeH₄ swaps H for the grafted group's L", "what_changes": "the ligand L", "here": "Cl"}, {"series": "on α-cristobalite SiO₂(101) with 4.9 single silanols per nm²: first TaCl₅ binds at O–H and loses Cl as HCl; and in this step a molecule swaps H for the grafted group's Cl", "what_changes": "the molecule", "here": "GeH₄"}], "method": {"slab": "The slab was cut from the bulk crystal, with two sheets of tetrahedra. Its lowest layers are held at the bulk's places, and their cut bonds are capped with H. Its top was annealed with the learned potential PET-MAD-S 1.6, and r²SCAN+rVV10 then chose among several forms. The cell has r²SCAN+rVV10's own lattice constants. For this record DFT relaxed all but the 40 held atoms of the slab's 116 (TaSi₃₂H₁₅O₆₄Cl₄), in a periodic cell of 12.86 by 12.86 Å at 99° (1.63 nm²) that is 27.5 Å high.", "dft": "Plane-wave PAW DFT in our DFT code, with a cutoff of 540 eV (around which the plane waves fade out), the Γ point alone, Gaussian smearing of 0.01 eV and a dipole correction. Each gas is one molecule in a box, at the same cutoff. Structures were converged on r²SCAN+rVV10's own forces, to 0.03 eV/Å unless a doubt says otherwise, by our optimiser, in which a learned potential only chooses the next point. Each energy is then a single point with a search for lower electronic states, magnetic ones included. The values in HSE06-D3(BJ), rev-vdW-DF2, RPBE and ωB97M-V are such single points on r²SCAN+rVV10's structures, and not those methods' own minima or saddles. RPBE has no dispersion term, so can put a state that dispersion binds, as it does a large adsorbed molecule, far too high.", "search": "Paths were searched with the potential PET-MAD (PET-MAD-S 1.6, learned from r²SCAN without spin), with D3(BJ) added. From 4 choices of reacting atoms it relaxed 256 poses with the bonds half made, tried to climb from 35 of them to saddles, and drove the bonds from 20 other starts, and found 48 paths, repeats included. A second learned potential made 163 further searches for saddles and relaxed 200 poses of the adsorbed gas. The path that is given began as the second potential's proposal. 6 of the lowest paths were then tried in DFT. The record gives one that runs downhill from the gas if there is one, and otherwise the lowest, preferring those without side reactions. Each saddle has a negative curvature in DFT, and was followed down on both sides. A lower path, or another reaction altogether, may exist. Any barrier between the gas and the path's start wasn't searched for in DFT.", "zero_point_terms": "They are harmonic, from the vibrations of 13 atoms at and around the reacting bonds, with all the others held. Each is for r²SCAN+rVV10's own states, and needn't suit a method whose value is between others.", "warnings": "The optimiser's points go through the program's interface for dynamics, which can warn of a trajectory's energy whenever the search jumps to an unrelated structure. A real change of electronic state at a given structure shows against its single point, and is then listed as a doubt."}, "known_errors": ["This sort of step hasn't been checked against measurements. Where 17 of our saddles' energies from the gas were set against experiments, mostly for small molecules on silicon and metals, r²SCAN+rVV10 was off by 0.38 eV on average (70% of their mean size), and too low in 16. On the same structures the error was 0.30 eV (55%) in rev-vdW-DF2, 0.28 eV (51%) in RPBE.", "In 97 random steps of this kind, searched with one potential, a second search with twice the tries found a path more than 0.1 eV lower, or one with no barrier, in 16, where barriers averaged 0.9 eV. Three slower ones hadn't ended, and neither search can find a mechanism that wasn't among its routes.", "On our structures, mostly of non-metals, VASP's single points repeated 133 of r²SCAN+rVV10's barriers to 0.008 eV on average (1% of their mean size), and 159 reaction energies to 0.012 eV (1%). A finer k-mesh moved such values by under 0.01 eV on average (under 1%), and by 0.17 eV at most.", "Energies are electronic ones, extrapolated to no smearing, with no zero-point, thermal or entropy terms and no spin–orbit coupling. They hold for this slab and coverage, and the slab's size wasn't varied for this case."], "reacting_bonds": {"site_and_mechanism": "through a ring of four atoms", "bonds_to_form": ["Ta112–H118", "Ge117–Cl113"], "bonds_to_break": ["H118–Ge117"], "bonds_free_to_break_or_stay": ["Ta112–Cl113"]}, "outcome": "One saddle was found on the path. The path's largest rise is from the adsorbed complex to the products apart.", "values": [{"quantity": "barrier", "definition": "The energy of the saddle less that of the adsorbed complex. The path itself starts 0.13 eV above the latter, and no barrier between those two was calculated.", "eV": {"r²SCAN+rVV10": 1.12, "HSE06-D3(BJ)": 1.03, "rev-vdW-DF2": 1.07, "RPBE": 1.06, "ωB97M-V": 1.1}, "agreement": "The slab's 4 methods with dispersion span 0.09 eV, or 8% of r²SCAN+rVV10's value.", "zero_point_term_to_add_eV": {"r²SCAN+rVV10": 0.01}}, {"quantity": "saddle's energy from the gas", "definition": "The energy of the saddle less that of the reactants apart. It's negative where the saddle lies below the gas's level.", "eV": {"r²SCAN+rVV10": 0.85, "HSE06-D3(BJ)": 0.66, "rev-vdW-DF2": 0.82, "RPBE": 1.13, "ωB97M-V": 0.79}, "agreement": "The slab's 4 methods with dispersion agree on the sign, and span 0.19 eV, or 22% of r²SCAN+rVV10's value. RPBE, without dispersion, has the same sign as r²SCAN+rVV10.", "zero_point_term_to_add_eV": {"r²SCAN+rVV10": 0.03}}, {"quantity": "reverse barrier", "definition": "The energy of the saddle less that of the path's end.", "eV": {"r²SCAN+rVV10": 0.35, "HSE06-D3(BJ)": 0.37, "rev-vdW-DF2": 0.32, "RPBE": 0.45, "ωB97M-V": 0.47}, "agreement": "The slab's 4 methods with dispersion span 0.15 eV, or 43% of r²SCAN+rVV10's value.", "zero_point_term_to_add_eV": {"r²SCAN+rVV10": -0.02}}, {"quantity": "largest rise", "definition": "Each method's own largest rise from one state to a later one, between the reactants and the products, among the states that it calculated. In r²SCAN+rVV10 it's from the adsorbed complex to the products apart.", "eV": {"r²SCAN+rVV10": 1.24, "HSE06-D3(BJ)": 1.12, "rev-vdW-DF2": 1.14, "RPBE": 1.13, "ωB97M-V": 1.14}, "agreement": "The slab's 4 methods with dispersion span 0.12 eV, or 10% of r²SCAN+rVV10's value.", "zero_point_term_to_add_eV": {"r²SCAN+rVV10": -0.02}}, {"quantity": "adsorption energy", "definition": "The energy of the adsorbed complex less that of the reactants apart. It's negative where the gas binds, before it reacts. Only places near the reacting sites were searched.", "eV": {"r²SCAN+rVV10": -0.27, "HSE06-D3(BJ)": -0.37, "rev-vdW-DF2": -0.25, "RPBE": 0.07, "ωB97M-V": -0.31}, "agreement": "The slab's 4 methods with dispersion agree on the sign, and span 0.12 eV, or 44% of r²SCAN+rVV10's value. RPBE, without dispersion, has the opposite sign to r²SCAN+rVV10.", "zero_point_term_to_add_eV": {"r²SCAN+rVV10": 0.03}}, {"quantity": "reaction energy", "definition": "The energy of the products apart less that of the reactants apart. It's negative where the step releases energy. The surface after was relaxed from this path's end, and may not be in its lowest form.", "eV": {"r²SCAN+rVV10": 0.96, "HSE06-D3(BJ)": 0.75, "rev-vdW-DF2": 0.89, "RPBE": 0.26, "ωB97M-V": 0.83}, "agreement": "The slab's 4 methods with dispersion agree on the sign, and span 0.21 eV, or 22% of r²SCAN+rVV10's value. RPBE, without dispersion, has the same sign as r²SCAN+rVV10.", "zero_point_term_to_add_eV": {"r²SCAN+rVV10": 0.0}}, {"quantity": "reaction energy to the lowest product found", "definition": "The same equation's energy, to the lowest product of a separate search over sites and conformers, which a learned potential proposed and DFT relaxed. No path to that product was calculated. This case's series take this value. Its route or site, before it relaxed: through a ring of four atoms. In it Ta112 is bonded to H118, O98, Cl113, Cl116, Cl115 and O104; H118 is bonded to Ta112. It's the lower of the two in r²SCAN+rVV10, but in RPBE the product of the plain reaction energy lies lower.", "eV": {"r²SCAN+rVV10": 0.77, "HSE06-D3(BJ)": 0.64, "rev-vdW-DF2": 0.72, "RPBE": 0.39, "ωB97M-V": 0.67}, "agreement": "The slab's 4 methods with dispersion agree on the sign, and span 0.13 eV, or 17% of r²SCAN+rVV10's value. RPBE, without dispersion, has the same sign as r²SCAN+rVV10."}, {"quantity": "reaction energy before anything leaves", "definition": "The energy of the path's end less that of the reactants apart.", "eV": {"r²SCAN+rVV10": 0.5, "HSE06-D3(BJ)": 0.29, "rev-vdW-DF2": 0.5, "RPBE": 0.68, "ωB97M-V": 0.32}, "agreement": "The slab's 4 methods with dispersion agree on the sign, and span 0.21 eV, or 42% of r²SCAN+rVV10's value. RPBE, without dispersion, has the same sign as r²SCAN+rVV10.", "zero_point_term_to_add_eV": {"r²SCAN+rVV10": 0.05}}, {"quantity": "desorption energy of what leaves", "definition": "The energy of the products apart less that of the path's end. It includes the surface's relaxation afterwards, and no barrier to it was searched for.", "eV": {"r²SCAN+rVV10": 0.47, "HSE06-D3(BJ)": 0.46, "rev-vdW-DF2": 0.38, "RPBE": -0.42, "ωB97M-V": 0.51}, "agreement": "The slab's 4 methods with dispersion agree on the sign, and span 0.13 eV, or 28% of r²SCAN+rVV10's value. RPBE, without dispersion, has the opposite sign to r²SCAN+rVV10.", "zero_point_term_to_add_eV": {"r²SCAN+rVV10": -0.05}}], "rate_constants": {"about": "log₁₀ of rates in s⁻¹ over one saddle at one site, by harmonic transition-state theory. Each takes its method's energies, and r²SCAN+rVV10's quantum vibrations of the atoms that the zero-point terms cover, with those under 50 cm⁻¹ raised to that. The spread is that of the methods with dispersion. It isn't the whole error, since tunnelling, other paths, anharmonic motion and the other atoms' entropy are left out. None is given where a barrier is too low for the theory, or from a molecule that the method binds by under 3kT. They haven't been checked against measurements, and aren't rates of growth or etching.", "tables": [{"of": "From the gas over the saddle. It's for a free site and an ideal gas at 1 Torr, and holds while adsorbed molecules mostly desorb again. None is given where they would mostly fill the site. The products lie above this saddle, so the whole step can be far slower.", "rates": [{"celsius": 100, "log10_per_second": {"r²SCAN+rVV10": -9.3, "HSE06-D3(BJ)": -6.8, "rev-vdW-DF2": -8.9, "RPBE": -13.1, "ωB97M-V": -8.5}, "spread_in_decades": 2.5}, {"celsius": 200, "log10_per_second": {"r²SCAN+rVV10": -6.7, "HSE06-D3(BJ)": -4.7, "rev-vdW-DF2": -6.4, "RPBE": -9.7, "ωB97M-V": -6.1}, "spread_in_decades": 2.0}, {"celsius": 300, "log10_per_second": {"r²SCAN+rVV10": -5.0, "HSE06-D3(BJ)": -3.3, "rev-vdW-DF2": -4.7, "RPBE": -7.4, "ωB97M-V": -4.5}, "spread_in_decades": 1.7}, {"celsius": 400, "log10_per_second": {"r²SCAN+rVV10": -3.7, "HSE06-D3(BJ)": -2.3, "rev-vdW-DF2": -3.5, "RPBE": -5.8, "ωB97M-V": -3.3}, "spread_in_decades": 1.4}]}, {"of": "From the adsorbed complex over the saddle. The molecule can desorb instead, so this doesn't rank gases by how readily they react. The products lie above this saddle, so the whole step can be far slower.", "rates": [{"celsius": 100, "log10_per_second": {"r²SCAN+rVV10": -3.3, "HSE06-D3(BJ)": -2.0, "rev-vdW-DF2": -2.6, "RPBE": null, "ωB97M-V": -2.9}, "spread_in_decades": 1.3}, {"celsius": 200, "log10_per_second": {"r²SCAN+rVV10": -0.1, "HSE06-D3(BJ)": 0.9, "rev-vdW-DF2": 0.5, "RPBE": null, "ωB97M-V": 0.2}, "spread_in_decades": 1.0}, {"celsius": 300, "log10_per_second": {"r²SCAN+rVV10": 2.0, "HSE06-D3(BJ)": 2.8, "rev-vdW-DF2": 2.4, "RPBE": null, "ωB97M-V": 2.2}, "spread_in_decades": 0.8}, {"celsius": 400, "log10_per_second": {"r²SCAN+rVV10": 3.5, "HSE06-D3(BJ)": 4.1, "rev-vdW-DF2": 3.8, "RPBE": null, "ωB97M-V": 3.6}, "spread_in_decades": 0.6}]}, {"of": "Backwards from the path's end over the saddle. The molecule can desorb instead, so this doesn't rank gases by how readily they react.", "rates": [{"celsius": 100, "log10_per_second": {"r²SCAN+rVV10": 7.9, "HSE06-D3(BJ)": 7.6, "rev-vdW-DF2": 8.3, "RPBE": null, "ωB97M-V": 6.2}, "spread_in_decades": 2.1}, {"celsius": 200, "log10_per_second": {"r²SCAN+rVV10": 8.9, "HSE06-D3(BJ)": 8.6, "rev-vdW-DF2": 9.2, "RPBE": null, "ωB97M-V": 7.5}, "spread_in_decades": 1.7}, {"celsius": 300, "log10_per_second": {"r²SCAN+rVV10": 9.5, "HSE06-D3(BJ)": 9.3, "rev-vdW-DF2": 9.8, "RPBE": null, "ωB97M-V": 8.4}, "spread_in_decades": 1.4}, {"celsius": 400, "log10_per_second": {"r²SCAN+rVV10": 9.9, "HSE06-D3(BJ)": 9.7, "rev-vdW-DF2": 10.1, "RPBE": null, "ωB97M-V": 9.0}, "spread_in_decades": 1.1}]}]}, "states": {"about": "All of these are r²SCAN+rVV10's, unless a key names another method. An atom's number is its place in the cell, and a bonded neighbour is any atom within about 1.3 times the sum of the covalent radii, which at a saddle can be a mere contact. Energies count from the surface before the step, with any arriving gas far away. An imaginary wavenumber is from DFT's curvature along a direction that the optimiser's model gave, so its size is a lower limit. Stiff vibrations are the harmonic ones above 1300 cm⁻¹, of the atoms around the reacting bonds alone. A slab's gap and edges are those of the whole thin slab at its k-points, surface states and underside included, so they aren't the material's own. Where a molecule has no bound empty level, its LUMO is a state of its box. The dipole is the whole cell's, and is positive where its positive end is on top.", "in_order": [{"state": "the surface before the step", "is": "a minimum", "lengths_Å": {"Ta112–Cl113": 2.26}, "stiff_vibrations_per_cm": [3539], "bonded_neighbours_Å": {"Ta112": "O98 1.90, O104 2.34, Cl113 2.26, Cl116 2.33, Cl115 2.36, Cl114 2.37", "Cl113": "Ta112 2.26"}, "bader_charges_e": {"Ta112": 2.75, "Cl113": -0.49}, "gap_eV": {"r²SCAN+rVV10": 3.36, "HSE06-D3(BJ)": 4.29}, "band_edges_from_the_vacuum_eV": {"r²SCAN+rVV10": {"highest_filled": -7.96, "lowest_empty": -4.6}, "HSE06-D3(BJ)": {"highest_filled": -8.59, "lowest_empty": -4.3}}, "dipole_e_Å": -0.39}, {"state": "the arriving gas", "is": "a molecule of GeH₄", "lengths_Å": {"H118–Ge117": 1.52}, "stiff_vibrations_per_cm": [2165, 2174, 2175, 2175], "bonded_neighbours_Å": {"Ge117": "H119 1.52, H121 1.52, H120 1.52, H118 1.52", "H118": "Ge117 1.52"}, "bader_charges_e": {"Ge117": 1.32, "H118": -0.33}, "homo_lumo_gap_eV": {"r²SCAN+rVV10": 8.5, "HSE06-D3(BJ)": 8.66}}, {"state": "the adsorbed complex", "is": "a minimum off the path, the lowest that was found with the gas whole, which may lie at another site", "energy_eV": -0.27, "lengths_Å": {"H118–Ge117": 1.52, "Ge117–O106": 3.41, "Ge117–Cl113": 3.91}, "stiff_vibrations_per_cm": [2150, 2161, 2171, 2178, 3716], "bonded_neighbours_Å": {"O106": "H110 0.96, Si83 1.61", "Cl113": "Ta112 2.26", "Ge117": "H119 1.52, H118 1.52, H120 1.52, H121 1.52", "H118": "Ge117 1.52"}, "bader_charges_e": {"O106": -1.45, "Cl113": -0.48, "Ge117": 1.33, "H118": -0.32, "sum over the atoms from the gas": 0.02}, "gap_eV": {"r²SCAN+rVV10": 3.42, "HSE06-D3(BJ)": 4.35}, "dipole_e_Å": -0.32}, {"state": "the path's start", "is": "a minimum", "energy_eV": -0.14, "lengths_Å": {"Ta112–H118": 2.07, "Ge117–Cl113": 3.46, "H118–Ge117": 1.58, "Ta112–Cl113": 2.34}, "other_bonds_since_the_reactants": "O104–Ta112 parted"}, {"state": "the saddle", "is": "a saddle", "energy_eV": 0.85, "lengths_Å": {"Ta112–H118": 1.82, "Ge117–Cl113": 2.65, "H118–Ge117": 1.96, "Ta112–Cl113": 2.46}, "angles_deg": {"Ge117–H118–Ta112": 132, "Cl113–Ta112–H118": 74, "H118–Ge117–Cl113": 68, "Ta112–Cl113–Ge117": 85}, "imaginary_wavenumber_per_cm": 205, "stiff_vibrations_per_cm": [1773, 2139, 2201, 2260, 3768], "bonded_neighbours_Å": {"Ta112": "H118 1.82, O98 1.86, Cl114 2.31, Cl115 2.35, Cl116 2.37, Cl113 2.46", "Cl113": "Ta112 2.46, Ge117 2.65", "Ge117": "H120 1.50, H119 1.51, H121 1.53, H118 1.96, Cl113 2.65", "H118": "Ta112 1.82, Ge117 1.96"}, "bader_charges_e": {"Ta112": 2.66, "Cl113": -0.6, "Ge117": 1.49, "H118": -0.46}, "gap_eV": {"r²SCAN+rVV10": 3.11, "HSE06-D3(BJ)": 3.94}, "dipole_e_Å": -0.16, "other_bonds_since_the_reactants": "O104–Ta112 parted"}, {"state": "the path's end", "is": "a minimum", "energy_eV": 0.5, "lengths_Å": {"Ta112–H118": 1.76, "Ge117–Cl113": 2.28, "H118–Ge117": 2.51, "Ta112–Cl113": 2.69}, "stiff_vibrations_per_cm": [1914, 2169, 2229, 2271, 3874], "bonded_neighbours_Å": {"Ta112": "H118 1.76, O98 1.85, Cl114 2.31, Cl115 2.35, Cl116 2.35, Cl113 2.69", "Cl113": "Ge117 2.28, Ta112 2.69", "Ge117": "H120 1.50, H119 1.51, H121 1.52, Cl113 2.28", "H118": "Ta112 1.76"}, "bader_charges_e": {"Ta112": 2.61, "Cl113": -0.59, "Ge117": 1.5, "H118": -0.41}, "gap_eV": {"r²SCAN+rVV10": 3.46, "HSE06-D3(BJ)": 4.35}, "dipole_e_Å": -0.11, "other_bonds_since_the_reactants": "O104–Ta112 parted"}, {"state": "the surface after the step", "is": "a minimum", "lengths_Å": {"Ta112–H118": 1.73}, "stiff_vibrations_per_cm": [1965, 3853], "bonded_neighbours_Å": {"Ta112": "H118 1.73, O98 1.83, Cl114 2.30, Cl115 2.31, Cl116 2.32", "H118": "Ta112 1.73"}, "bader_charges_e": {"Ta112": 2.56, "H118": -0.34}, "gap_eV": {"r²SCAN+rVV10": 3.66, "HSE06-D3(BJ)": 4.56}, "band_edges_from_the_vacuum_eV": {"r²SCAN+rVV10": {"highest_filled": -7.68, "lowest_empty": -4.03}, "HSE06-D3(BJ)": {"highest_filled": -8.26, "lowest_empty": -3.7}}, "dipole_e_Å": -0.06, "other_bonds_since_the_reactants": "O104–Ta112 parted"}, {"state": "the leaving gas", "is": "a molecule of GeH₃Cl", "lengths_Å": {"Ge117–Cl113": 2.16}, "stiff_vibrations_per_cm": [2168, 2184, 2185], "bonded_neighbours_Å": {"Cl113": "Ge117 2.16", "Ge117": "H120 1.52, H121 1.52, H119 1.52, Cl113 2.16"}, "bader_charges_e": {"Cl113": -0.58, "Ge117": 1.51}, "homo_lumo_gap_eV": {"r²SCAN+rVV10": 6.64, "HSE06-D3(BJ)": 7.31}}]}, "structures": {"about": "Positions in Å of the reacting groups and the atoms that hold them, with the vacuum along +z. The slab is periodic in its plane, so two bonded atoms may be printed a cell apart. The minima and saddles are r²SCAN+rVV10's.", "the path's start": "O98 1.30 11.13 13.91; Ta112 1.27 11.08 15.79; Cl113 0.79 10.49 18.00; Cl114 2.74 9.28 15.73; Cl115 -0.72 12.29 15.77; Cl116 2.75 12.79 16.22; Ge117 -1.08 8.52 15.85; H118 -0.04 9.55 15.29; H119 -1.61 7.89 14.59; H120 -2.09 9.34 16.61; H121 -0.26 7.58 16.71", "the saddle": "O98 1.32 11.16 13.83; Ta112 0.98 10.81 15.63; Cl113 -0.14 9.76 17.55; Cl114 2.24 8.87 15.56; Cl115 -0.65 12.49 15.86; Cl116 2.64 12.23 16.57; Ge117 -1.95 9.00 15.78; H118 -0.43 9.90 14.94; H119 -1.51 8.01 14.73; H120 -2.61 10.33 15.53; H121 -2.48 8.27 17.01", "the path's end": "O98 1.39 11.12 13.85; Ta112 0.86 10.61 15.55; Cl113 -0.55 9.44 17.51; Cl114 2.06 8.63 15.50; Cl115 -0.81 12.24 15.69; Cl116 2.10 11.56 17.30; Ge117 -2.35 8.81 16.25; H118 -0.43 9.64 14.87; H119 -1.75 7.75 15.36; H120 -2.74 10.15 15.69; H121 -3.28 8.26 17.32"}, "run_times": ["search for the lowest product with the learned potential PET-MAD and D3(BJ), 2 runs (118 to 121 atoms): 297 to 381 s each on 16 vCPUs (AMD EPYC, Intel Xeon).", "first guesses at the step's saddles with the learned potential PET-MAD and D3(BJ), 2 runs (118 to 121 atoms): 343 to 429 s each on 16 vCPUs (AMD EPYC).", "relaxations with a learned potential, and not DFT, 3 runs (116 to 121 atoms): 34 to 44 s each on one shared H100.", "checks of the proposed structures with the learned potential PET-MAD and D3(BJ), 3 runs (118 to 121 atoms): 45 to 322 s each on 8 vCPUs (AMD EPYC).", "r²SCAN+rVV10 relaxation in our DFT code, with the learned potential PET-MAD choosing the steps, 17 runs (112 to 121 atoms): 32 to 387 s each on 16 vCPUs (AMD EPYC, Intel Xeon).", "r²SCAN+rVV10 single point in our DFT code, with a search for lower electronic states, 20 runs (112 to 121 atoms): 43 to 315 s each on 16 vCPUs (AMD EPYC, AMD EPYC 9R45, Intel Xeon).", "r²SCAN+rVV10 relaxation of a molecule in our DFT code, with the learned potential PET-MAD choosing the steps, 3 runs (5 to 6 atoms): 15 to 32 s each on 8 vCPUs (AMD EPYC, Intel Xeon).", "r²SCAN+rVV10 single point of a molecule in our DFT code, with a search for lower electronic states, 3 runs (5 to 6 atoms): 27 to 56 s each on 8 vCPUs (AMD EPYC, Intel Xeon).", "search for the step's paths with the learned potential PET-MAD and D3(BJ) (121 atoms): 3,982 s on 16 vCPUs (AMD EPYC).", "searches for saddles and their ends with a learned potential, and not DFT, 3 runs (121 atoms): 28 to 164 s each on one shared H100.", "turning groups about their bonds, with no energies: 4 s on 4 vCPUs (AMD EPYC).", "r²SCAN+rVV10 search for saddles and their ends in our DFT code, with the learned potential PET-MAD choosing the steps (121 atoms): 1,104 s on 16 vCPUs (Intel Xeon).", "rev-vdW-DF2 single point in our DFT code, with a search for lower electronic states, 2 runs (116 atoms): 69 to 72 s each on 16 vCPUs (Intel Xeon).", "RPBE single point in our DFT code, with a search for lower electronic states, 2 runs (116 atoms): 71 to 92 s each on 16 vCPUs (Intel Xeon).", "HSE06-D3(BJ) single point in our DFT code, with a search for lower electronic states, 2 runs (116 atoms): 14 to 17 s each on one H100.", "ωB97M-V single point in our DFT code, with a search for lower electronic states, 2 runs (116 atoms): 31 to 36 s each on one H100.", "rev-vdW-DF2 single point of a molecule in our DFT code, with a search for lower electronic states, 2 runs (5 atoms): 29 to 61 s each on 8 vCPUs (AMD EPYC, Intel Xeon).", "RPBE single point of a molecule in our DFT code, with a search for lower electronic states, 2 runs (5 atoms): 10 to 36 s each on 8 vCPUs (Intel Xeon).", "HSE06-D3(BJ) single point of a molecule in our DFT code, with a search for lower electronic states, 2 runs (5 atoms): 27 to 68 s each on 8 vCPUs (AMD EPYC, Intel Xeon).", "ωB97M-V single point of a molecule in our DFT code, with a search for lower electronic states, 2 runs (5 atoms): 72 to 196 s each on 8 vCPUs (AMD EPYC, Intel Xeon).", "rev-vdW-DF2 single points on 4 structures in our DFT code, with a search for lower electronic states (121 atoms): 181 s on 16 vCPUs (Intel Xeon).", "RPBE single points on 4 structures in our DFT code, with a search for lower electronic states (121 atoms): 142 s on 16 vCPUs (AMD EPYC).", "HSE06-D3(BJ) single points on 4 structures in our DFT code, with a search for lower electronic states (121 atoms): 66 s on one H100.", "ωB97M-V single points on 4 structures in our DFT code, with a search for lower electronic states (121 atoms): 130 s on one H100.", "r²SCAN+rVV10 force constants by finite differences in our DFT code, 5 runs (116 to 121 atoms): 439 to 2,236 s each on 16 vCPUs (AMD EPYC, Intel Xeon).", "r²SCAN+rVV10 force constants by finite differences in our DFT code, 2 runs (5 atoms): 135 to 318 s each on 8 vCPUs (Intel Xeon)."]}